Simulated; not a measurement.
{"formula": "Sc4C2F3", "space_group": "P-3m1", "property": "plasma frequency and Fermi velocity", "method": {"name": "r²SCAN+rVV10", "program": "The DFT code and BoltzTraP2 26.3.1", "known_error": "In our tests on 28 metals, its plasma frequencies missed the measured ones by 13% in the median and were mostly too high, most of all in the magnets Fe and FeSn, at 1.7 and 2.6 times the measured."}, "notes": ["BoltzTraP2 interpolated the bands from 553 irreducible k-points. The sums over the Fermi surface are at 300 K, without spin–orbit coupling. The plasma frequency is Drude's, unscreened. All electrons are taken to have one mean free path λ, which isn't calculated. Correlations that make electrons heavier are left out."], "structure": {"cell": {"a": 3.278, "c": 12.459}, "sites": [["Sc", "2c", 0, 0, 0.3203], ["Sc", "2d", "1/3", "2/3", 0.1247], ["C", "2d", "1/3", "2/3", 0.7844], ["F", "1a", 0, 0, 0], ["F", "2d", "1/3", "2/3", 0.4105]], "relaxed_in": "r²SCAN+rVV10", "starting_structure": "a calculated one from the Alexandria database"}, "values": {"plasma_frequency_eV": 2.94, "rms_fermi_velocity_1e5_m_per_s": 3.86, "resistivity_times_mean_free_path_1e-16_ohm_m2": 22.6, "lowest_plasma_frequency_eV": 0.38, "highest_plasma_frequency_eV": 3.6, "resistivity_times_mean_free_path_along_best_axis_1e-16_ohm_m2": 15.2, "resistivity_times_mean_free_path_along_worst_axis_1e-16_ohm_m2": null}, "ground_state": {"method": "r²SCAN+rVV10", "program": "dft", "energy_above_hull_meV_per_atom": 49, "magnetic_order": "none"}, "notes_on_the_results": {"notes": ["The plasma frequency is 3.60 eV in the ab plane and 0.38 along c, with a root mean square of 2.94. On their own k-mesh, these sums have 0.29 states per eV and atom at the Fermi level.", "The resistivity times λ is 15.2 × 10⁻¹⁶ Ω m² in the ab plane and 1200 along c, with a harmonic mean of 22.6. A product of over 999 isn't given as a value, since it is only rough, and the k-mesh's noise can make it far too low."]}, "run_times": {"this_property": ["r²SCAN+rVV10 single point with band energies, 5 runs (9 atoms, 576 k-points): from 7 s (bands at 88 k-points) to 11 s (bands at 320 k-points) on 16 vCPUs (AMD EPYC), summing to 44 s.", "BoltzTraP2, band interpolation and Boltzmann transport, 3 runs (9 atoms, 2 bands): from 4 s (88 irreducible k-points) to 6 s (553 irreducible k-points) on 4 vCPUs (AMD EPYC), summing to 15 s.", "Together these used 13 vCPU-minutes."]}}